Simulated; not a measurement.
{"formula": "Ag2HgGeF8", "space_group": "P2/m", "property": "effective masses", "method": {"name": "r²SCAN without spin–orbit coupling or phonons, as the bare bands' conductivity masses, averaged over each edge's carriers at 300 K", "program": "The DFT code and BoltzTraP2 26.3.1"}, "notes": ["A carrier's mass is the harmonic mean over directions.", "The distance to the next band is the least at one k-point, among the states within 0.1 eV of the edge.", "Spin–orbit coupling on its heavy atoms can change the masses markedly.", "Values are capped at 50 mₑ. A heavier mass is only rough, and the interpolation's noise can make it far too light.", "The remaining notes are on the crystal's structure and ground state.", "r²SCAN puts Cu's and Ag's filled d levels too high, so such a compound's gap is typically 1 to 2 eV too narrow, and can close."], "caution": "Some of these results are doubtful; see the notes after them.", "values": {"electron_mass_mₑ": 0.59, "electron_masses_by_direction_mₑ": {"at 3° from [101]": 0.44, "along b": 0.68, "at 2° from [10−1]": 0.73}, "electron_density_of_states_mass_mₑ": 0.59, "effective_density_of_conduction_states_at_300_K_per_cm3": 1.1e+19, "conduction_bottom_at": "Γ", "distance_to_the_next_conduction_band_eV": 2.78, "hole_mass_mₑ": 14, "hole_masses_by_direction_mₑ": {"along b": 8.6, "along [101]": 10, "along [10−1]": "over 50"}, "hole_density_of_states_mass_mₑ": 16, "effective_density_of_valence_states_at_300_K_per_cm3": 1.6e+21, "valence_top_at": "Γ", "distance_to_the_next_valence_band_eV": 0.03}, "structure": {"cell": {"a": 4.99, "b": 7.224, "c": 5.108, "beta": 92.44}, "sites": [["Ag", "2i", 0, 0.2663, 0], ["Hg", "1g", 0.5, 0, 0.5], ["Ge", "1h", 0.5, 0.5, 0.5], ["F", "2m", 0.1872, 0, 0.234], ["F", "2n", 0.1982, 0.5, 0.2952], ["F", "4o", 0.3641, 0.3197, 0.7026]], "relaxed_in": "r²SCAN", "starting_structure": "a calculated one from the Alexandria database"}, "ground_state": {"method": "r²SCAN", "program": "dft", "energy_above_hull_meV_per_atom": 25, "magnetic_order": "none"}, "notes_on_the_results": {"notes": ["Holes, whose edge lies at Γ: 8.58 mₑ along b, 10.4 along [101] and 190 along [10−1], with a harmonic mean of 13.8. Their density-of-states mass, with all bands and valleys, is 16.0 mₑ. At the edge's own wavevector, the next band lies 0.33 eV lower. Among the states within 0.1 eV of the edge, that vertical distance falls to about 0.03 eV.", "The gap of these bands, 1.35 eV, is well under HSE06's with spin–orbit coupling, 2.83, so their edges may be other states than the real ones, or have other shapes."], "on_the_method": {"known_error": "We have no test on bands as narrow as its holes', whose masses depend strongly on the functional, and whose real carriers often hop as small polarons."}}, "run_times": {"this_property": ["r²SCAN single point with band energies, 5 runs (12 atoms, 60 k-points): from 10 s (bands at 285 k-points) to 25 s (bands at 320 k-points) on 16 vCPUs, summing to 71 s.", "BoltzTraP2, band interpolation and Boltzmann transport (12 atoms, 5 bands, 523 irreducible k-points): 6 s on 4 vCPUs (AMD EPYC).", "Together these used 19 vCPU-minutes."]}}